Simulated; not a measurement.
{"formula": "Na2Ca2(CO3)3", "space_group": "Amm2", "property": "Pockels effect", "method": {"name": "r²SCAN perturbation theory for χ⁽²⁾, the Raman tensors, the Born charges and the vibrations at Γ, in a clamped cell at 0 K and at low optical frequency", "program": "The DFT code, with our own scripts for combining those by Veithen, Gonze and Ghosez's formula", "known_error": "In our tests on ten bulk crystals with gaps over 1.5 eV in r²SCAN, a main entry was typically 16% from the measured one and 0.6 to 1.3 times it, but three or four times off against films of AlN and GaN, and other entries were rougher."}, "notes": ["r is in Voigt's notation, with x, y and z along a, b and c. Symmetry gives the entries that aren't listed, and all change sign in the inverted crystal.", "Each largest value is over all polarisations of the light and directions of the field. The field's sense, which isn't given, is the one that makes r positive, and its parts' signs follow that.", "A field E changes the refractive index n by −n³rE/2.", "The remaining notes are on the crystal's structure and ground state.", "The gap in r²SCAN is typically 20 to 30% too narrow, by our tests."], "structure": {"cell": {"a": 4.945, "b": 11.005, "c": 7.072}, "sites": [["Na", "2a", 0, 0, 0], ["Na", "2b", 0.5, 0, 0.3114], ["Ca", "4d", 0, 0.2162, 0.3846], ["C", "2a", 0, 0, 0.6123], ["C", "4e", 0.5, 0.2051, 0.0576], ["O", "2a", 0, 0, 0.4273], ["O", "4d", 0, 0.1018, 0.6992], ["O", "4e", 0.5, 0.1957, 0.4636], ["O", "8f", 0.2735, 0.1547, 0.1023]], "relaxed_in": "r²SCAN", "starting_structure": "a measured one from the Crystallography Open Database"}, "values": {"largest_r_pm_per_V": 2.98, "largest_n3r_pm_per_V": 11.0, "largest_n3r_over_the_permittivity_along_the_field_pm_per_V": 1.59, "of_the_largest_r": {"light_polarised": "along c", "field": "along c", "electrons_part_pm_per_V": 0.85, "ions_part_pm_per_V": 2.13, "clamped_permittivity_along_the_field": 6.91, "vibrations_that_give_most": [{"frequency_cm-1": 207, "part_pm_per_V": 1.81, "kinetic_energy": "49% on Ca, 32% on O and 11% on Na"}]}, "r_pm_per_V": {"r33": 2.98, "r13": -1.16, "r51": -1.1, "r42": -0.22, "r23": -0.17}, "electrons_parts_pm_per_V": {"r33": 0.85, "r13": -0.61, "r51": -0.63, "r42": -0.22, "r23": -0.21}, "ions_parts_pm_per_V": {"r33": 2.13, "r13": -0.55, "r51": -0.46, "r42": 0.0, "r23": 0.05}, "refractive_indices_for_light_polarised": {"along a": 1.579, "along b": 1.584, "along c": 1.546}}, "measured": ["Measured: refractive index 1.555 (shortite, at 589 nm, single listed index)."], "ground_state": {"method": "r²SCAN", "program": "dft", "energy_above_hull_meV_per_atom": 0, "magnetic_order": "none"}, "notes_on_the_results": {"notes": ["The electrons' response keeps r²SCAN's own gap, which is about 5.4 eV on its k-mesh, though a mesh can miss the band edges. The cell is clamped, as above its acoustic resonances, so the part that a piezoelectric strain adds is left out.", "The product n³r is largest for about the same light and field as r.", "The ratio of n³r to the clamped permittivity along the field is largest for about the same light and field as r."]}, "run_times": {"this_property": ["r²SCAN DFPT Raman tensors and χ⁽²⁾ with their ground state (16 atoms, 36 k-points, further k-points of its own for the field's response): 33 s on 16 vCPUs (AMD EPYC).", "r²SCAN DFPT Γ-point phonons, permittivity and Born charges with their ground state (16 atoms, 48 k-points, further k-points of its own for the field's response): 28 s on 16 vCPUs (AMD EPYC).", "Together these used 16 vCPU-minutes."]}}